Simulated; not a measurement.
{"formula": "Cs2NiF6", "space_group": "Fm-3m", "property": "refractive index and optical absorption", "method": {"name": "r²SCAN+U by independent particles, moved to HSE06's gap, without excitons, local fields, phonons or spin–orbit coupling", "program": "dft"}, "notes": ["The onsets share the error of HSE06's gap. In our tests on eight compounds of Cr, Fe, Co or Ni without moments, HSE06's gap was always wider than the measured one, by 0.5 to 2.3 eV, about as much as it lay above plain r²SCAN's.", "The remaining notes are on the crystal's structure and ground state.", "In a compound of low-spin Fe, Co or Ni without moments, the gap in r²SCAN+U can be too wide as well as too narrow."], "caution": "Some of these results are doubtful; see the notes after them.", "structure": {"cell": {"a": 8.896}, "sites": [["Cs", "8c", 0.25, 0.25, 0.25], ["Ni", "4a", 0, 0, 0], ["F", "24e", 0.2003, 0, 0]], "relaxed_in": "r²SCAN+U (U = 2.4 eV on Ni)", "starting_structure": "a calculated one from the Materials Project"}, "values": {"refractive_index_at_long_wavelengths": 1.58, "electronic_permittivity": 2.49, "refractive_index_at_589_nm": 1.61, "abbe_number": 29, "onset_of_direct_absorption_at_1_per_μm_eV": 4.79, "onset_above_band_gap_eV": 0.18, "onset_of_direct_absorption_at_10_per_μm_eV": 5.17, "direct_absorption_at_589_nm_per_μm": 0, "efficiency_of_an_ideal_solar_cell_0.5_μm_thick_by_direct_absorption_percent": 0.0}, "ground_state": {"method": "r²SCAN+U", "program": "dft", "energy_above_hull_meV_per_atom": 0, "magnetic_order": "none"}, "notes_on_the_results": {"notes": ["The shift to HSE06's gap, of 1.66 eV, is probably set by d or f levels. It would then be false for the other transitions, and this spectrum far from the real one.", "Every transition is moved up by 1.66 eV, which makes the least direct gap 4.73 eV, as in HSE06. The band gap in HSE06 is 4.61 eV, and without phonons nothing is absorbed between the two.", "The transition across r²SCAN+U's least direct gap, at X, is forbidden or nearly so: its Kane energy 2|p|²/m is under 0.01 eV. The first transition at that point whose mean Kane energy is 1 eV or more lies 2.26 eV higher.", "Up to 12 eV, the mean ε₂, smoothed, has peaks of 4.0 at 5.3 eV, 12 at 7.0 eV and 0.63 at 11.5 eV.", "If this gap lies between the filled and the empty d levels of Ni, HSE06 may overstate it, since in pyrite it sets such levels over 1 eV farther apart than GW does (Zhang and Jiang, 2021, Front. Chem. 9, 747972). The onsets would then be too high, and the index too low."], "on_the_method": {"known_error": "In our test on pyrite, in which so large a shift was set by d levels, this method put the edge of absorption over 1 eV too high."}}, "run_times": {"this_property": ["HSE06 single point (9 atoms, 4×4×4 k-mesh): 9 s on 16 vCPUs (AMD EPYC).", "r²SCAN+U single point with independent-particle optics, 2 runs (9 atoms, 6×6×6 k-mesh): 11 s (1 k-point for the optics, 22 empty bands) and 90 s (40 empty bands) on 4 vCPUs (AMD EPYC).", "Together these used 9.1 vCPU-minutes."]}}